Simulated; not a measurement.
{"formula": "Cr4Mn2Al3C3", "space_group": "C2/c", "property": "Bader charges", "method": {"name": "r²SCAN, with Bader's analysis of the density", "program": "our DFT code", "known_error": "In our tests on over 100 crystals, our DFT code's and VASP's mean charges of an element differed by 0.01 e in the median, and by about 0.3 e at most, in perchlorates, where our DFT code's match a calculation with all the electrons."}, "notes": ["A Bader charge is not an oxidation state: in a salt it's usually smaller, and in an alloy it also counts how the atoms share the space.", "Our own script averages the atoms' charges, and gives any maximum of the density on a bond between two like atoms of a non-metal or metalloid to those atoms.", "Electrons between the atoms, as in an electride, count as an atom's unless the density has a maximum there.", "The remaining notes are on the crystal's structure and ground state.", "r²SCAN puts the magnetic metals Cr, Fe and Co too low in energy beside many of their compounds, so one that has been made can seem unstable, most of all where that element is among its competing phases.", "r²SCAN can give a metal moments that are too large, or that the real one lacks, and can choose the wrong order."], "values": {"mean_charges_e": {"Cr": 0.69, "Mn": 0.37, "Al": 0.31, "C": -1.48}, "mean_basin_volumes_Å3": {"Cr": 10.8, "Mn": 11.9, "Al": 13.6, "C": 9.6}}, "structure": {"cell": {"a": 8.586, "b": 4.982, "c": 13.114, "beta": 102.69}, "sites": [["Cr", "8f", 0.1111, 0.0866, 0.0842], ["Cr", "8f", 0.2238, 0.0822, 0.4159], ["Mn", "8f", 0.0518, 0.4174, 0.9079], ["Al", "4e", 0, 0.9248, 0.25], ["Al", "8f", 0.1708, 0.4129, 0.2501], ["C", "4c", 0.25, 0.25, 0], ["C", "8f", 0.083, 0.2508, 0.5]], "relaxed_in": "r²SCAN", "starting_structure": "a calculated one from the Open Quantum Materials Database"}, "ground_state": {"method": "r²SCAN", "program": "our DFT code", "energy_above_hull_meV_per_atom": 8, "magnetic_order": "antiferromagnetic"}, "run_times": {"this_property": ["Our DFT code, r²SCAN single point with Bader charges (24 atoms, 363 k-points, spin-polarised): 3.5 min on 16 vCPUs (AMD EPYC)."]}}